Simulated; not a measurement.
{"material": "Au(001) on PbWO₄(101) (scheelite structure)", "family": "metal films on oxides and halides", "design": {"metal": "Au(001)", "substrate": "PbWO4(101)"}, "interface": "Au(001) on PbWO₄(101) (scheelite structure)", "metal_structure": "fcc", "model": "A clean film on a clean face, at 0 K. It is strained to a common cell with at least six of its atoms to a layer, and never to a smaller one or a multiple of that, even where the two lattices match, so it usually meets the face at many different sites. The work of adhesion is the work to part them, or twice the metal's surface energy if that is less. The contact angle follows from it by the Young–Dupré equation.", "method": "r²SCAN+rVV10 with PAW at 450 eV, in the DFT code. The learned potential PET-MAD searched for the face's reconstruction and the film's placing, and DFT relaxed the lowest that it found, with the ceramic's lower half held and the film's outer layers rigid. There is no dipole correction. Each material's crystal and surface energy, and an insulator's band edges, were calculated once beforehand, and aren't among this design's timed runs.", "check_against_measurements": {"summary": "The work of adhesion was compared with published wetting, mostly read at second hand (Harding 1970, Ogino 1973, Li 1992, Gladkikh 2015, and others). Nearly all is of liquid drops, whose works were divided by 0.78, the median ratio of the liquids' measured tensions to the calculated surface energies. On 46 pairs, changes were 0.73 J/m² off, against 0.84 for predicting none, but changes of substrate alone were no better than predicting none, and Fe, Co and Ni on silica came out about 1 J/m² too low. So the least change is supported only for a change of metal. A single contact angle, fitted to all pairs, does better, at 0.60. Pairs that reacted in the laboratory were left out, though some are allowed here, such as Ti on MgO. The angle was not scored, and the height and the barrier are unchecked. Three pairs that were found later, on Y₂O₃ and BaTiO₃, were missed by 0.4 to 0.6 J/m², and leave those figures nearly as they are. Only 16 of the listed crystals were compared, so the rest are unchecked, as are films of Sb, Bi and compounds.", "properties": {"work of adhesion": {"bar": "missed, with an error in a change of 0.73 J/m² where at most 0.45 was allowed, and 73% of signs right where 80% were needed", "least_change_taken_as_resolved": "0.8 J/m²"}}, "failed": {"a work of adhesion's change between two substrates": "an error in a change of 0.68 J/m², against a bar of 0.45 and 0.60 for predicting no change"}}, "known_limit": "The work to part is the strained film's, while the metal's surface energy is the unstrained one. The contact angle, the cap on the work of adhesion and any interface energy therefore mix the two, and may be biased where the strain changes the film's area by over 5%, as it does in this cell. The size of that bias wasn't calculated.", "warnings": ["There is no Hubbard U, and no spin unless the metal is a magnet, so electrons that pass to the oxide's cations are poorly described.", "There is no spin–orbit coupling, which weakens the bonds of metallic bismuth, and lowers the conduction edge of a compound of lead or bismuth."], "work_of_adhesion_J_per_m2": 0.53, "work_to_part_J_per_m2": 0.53, "work_to_part_before_sides_relax_J_per_m2": 0.56, "work_to_part_by_PET_MAD_J_per_m2": 0.14, "given_back_as_sides_relax_J_per_m2": {"film": 0.0, "ceramic": 0.03}, "contact_angle_degrees": 128, "metal_surface_energy_J_per_m2": 1.39, "ceramic_surface_energy_mean_of_both_faces_J_per_m2": 0.5, "first_layer_above_highest_ceramic_atom_angstrom": 2.56, "first_layer_to_nearest_ceramic_atom": {"Au–Pb": {"least_angstrom": 3.05, "mean_angstrom": 3.59, "film_atoms": 14, "film_atoms_near_the_least": 6, "near_means_within_angstrom": 0.35}, "Au–O": {"least_angstrom": 2.55, "mean_angstrom": 3.34, "film_atoms": 14, "film_atoms_near_the_least": 2, "near_means_within_angstrom": 0.35}, "Au–W": {"least_angstrom": 3.93, "mean_angstrom": 4.42, "film_atoms": 14, "film_atoms_near_the_least": 6, "near_means_within_angstrom": 0.35}}, "in_the_top_angstrom_of_a_cell_of_the_bare_face": "3 O and 1 Pb", "area_angstrom2": 107.3, "film_principal_strains": [-0.0304, -0.0597], "angle_as_laid_between_film_shortest_in_plane_bond_and_face_shortest_repeat_degrees": 0.0, "k_mesh": [5, 2, 1], "electron_barrier_with_HSE06_edges_eV": 2.58, "ceramic_HSE06_gap_on_its_mesh_eV": 4.36, "barrier_range_over_the_middle_atoms_eV": 0.25, "barrier_definition": "The bulk's HSE06 conduction edge, lined up on the electrostatic potential at the slab's middle atoms, less the slab's r²SCAN+rVV10 Fermi level. The range is the span of those atoms' line-ups. That span is between single sites of a thin, relaxed slab, and isn't the mean's error. In 173 test designs the innermost atoms alone moved the mean by at most about 0.25 eV.", "bulk_HSE06_and_r2SCAN_edges_seconds_on_16_CPUs": 376, "crystals": ["PbWO₄ is indexed in I41/a, with a = 5.452 Å, c = 11.933 Å, as DFT relaxed it. It started from the Crystallography Open Database's entry 9009813, which PET-MAD relaxed first."], "structure_relaxed_by_PET_MAD": {"cell_angstrom": [[2.092, 5.035, 0.0], [-19.218, 5.035, 0.0], [0.0, 0.0, 28.794]], "elements": ["Pb", "Pb", "Pb", "O", "O", "O", "O", "O", "O", "O", "O", "O", "W", "W", "W", "O", "O", "O", "O", "O", "O", "W", "W", "W", "O", "O", "O", "O", "O", "O", "O", "O", "O", "Pb", "Pb", "Pb", "Pb", "Pb", "Pb", "O", "O", "O", "O", "O", "O", "O", "O", "O", "W", "W", "W", "O", "O", "O", "O", "O", "O", "W", "W", "W", "O", "O", "O", "O", "O", "O", "O", "O", "O", "Pb", "Pb", "Pb", "Au", "Au", "Au", "Au", "Au", "Au", "Au", "Au", "Au", "Au", "Au", "Au", "Au", "Au", "Au", "Au", "Au", "Au", "Au", "Au", "Au", "Au", "Au", "Au", "Au", "Au", "Au", "Au", "Au", "Au", "Au", "Au", "Au", "Au", "Au", "Au", "Au", "Au", "Au", "Au", "Au", "Au", "Au", "Au", "Au", "Au", "Au", "Au", "Au", "Au", "Au", "Au", "Au", "Au", "Au", "Au"], "positions_angstrom": [[-4.394, 4.64, 5.634], [-11.497, 4.64, 5.634], [-16.508, 9.675, 5.634], [0.214, 3.898, 5.5], [-6.89, 3.898, 5.5], [-13.993, 3.898, 5.5], [-2.516, 3.131, 6.036], [-9.619, 3.131, 6.036], [-14.631, 8.166, 6.036], [-2.346, 5.927, 6.412], [-9.449, 5.927, 6.412], [-16.553, 5.927, 6.412], [-0.858, 3.158, 6.676], [-7.962, 3.158, 6.676], [-12.973, 8.193, 6.676], [-0.282, 1.444, 6.914], [-5.293, 6.478, 6.914], [-12.396, 6.478, 6.914], [-4.953, 3.486, 7.589], [-12.057, 3.486, 7.589], [-17.068, 8.52, 7.589], [-4.372, 1.792, 7.921], [-9.384, 6.827, 7.921], [-16.487, 6.827, 7.921], [-0.746, 4.036, 8.24], [-7.85, 4.036, 8.24], [-14.953, 4.036, 8.24], [-2.745, 1.899, 8.644], [-7.756, 6.934, 8.644], [-14.86, 6.934, 8.644], [-3.301, 5.908, 9.067], [-10.404, 5.908, 9.067], [-17.508, 5.908, 9.067], [-0.826, 0.343, 9.182], [-5.837, 5.378, 9.182], [-12.941, 5.378, 9.182], [-2.203, 3.91, 10.435], [-9.307, 3.911, 10.449], [-14.32, 8.945, 10.437], [-4.786, 3.275, 10.522], [-11.878, 3.265, 10.524], [-16.896, 8.309, 10.521], [-0.341, 2.272, 10.955], [-7.45, 2.269, 10.977], [-12.46, 7.324, 10.926], [-0.21, 5.176, 11.37], [-7.322, 5.173, 11.433], [-14.438, 5.174, 11.405], [-5.808, 2.394, 11.683], [-10.831, 7.428, 11.669], [-17.925, 7.436, 11.68], [-3.112, 5.753, 12.014], [-10.225, 5.754, 12.004], [-17.296, 5.772, 12.029], [-2.779, 2.724, 12.681], [-9.857, 2.749, 12.692], [-14.899, 7.761, 12.702], [-2.185, 1.033, 12.926], [-7.216, 6.086, 12.973], [-14.317, 6.07, 12.954], [1.366, 3.342, 13.178], [-5.729, 3.307, 13.197], [-10.747, 8.354, 13.176], [-0.523, 1.105, 13.572], [-5.565, 6.117, 13.64], [-12.641, 6.148, 13.538], [-1.123, 5.304, 14.134], [-8.297, 5.385, 14.189], [-15.315, 5.314, 14.215], [-3.754, 4.537, 14.004], [-10.895, 4.554, 14.004], [-15.904, 9.603, 14.004], [-1.029, 2.007, 16.74], [-3.58, 3.13, 16.782], [-6.192, 4.158, 16.783], [-8.722, 5.395, 16.738], [-11.377, 6.403, 16.769], [-13.975, 7.462, 16.771], [-16.602, 8.492, 16.788], [0.012, 4.524, 16.748], [-2.568, 5.68, 16.8], [-5.182, 6.696, 16.744], [-9.781, 2.877, 16.775], [-12.42, 3.872, 16.785], [-15.019, 4.94, 16.698], [-17.654, 5.999, 16.804], [-0.242, 0.247, 19.004], [-2.821, 1.331, 18.996], [-5.426, 2.418, 19.01], [-8.012, 3.525, 18.997], [-10.595, 4.617, 18.998], [-13.206, 5.676, 18.991], [-15.8, 6.727, 18.99], [0.801, 2.77, 19.001], [-1.783, 3.852, 18.998], [-4.382, 4.939, 19.008], [-6.963, 6.038, 19.0], [-9.55, 7.126, 18.993], [-12.163, 8.204, 18.987], [-14.755, 9.252, 18.995], [-0.998, 2.082, 21.244], [-3.594, 3.16, 21.244], [-6.19, 4.239, 21.244], [-8.786, 5.318, 21.244], [-11.382, 6.397, 21.244], [-13.979, 7.476, 21.244], [-16.575, 8.555, 21.244], [0.048, 4.599, 21.244], [-2.548, 5.678, 21.244], [-5.144, 6.757, 21.244], [-9.833, 2.801, 21.244], [-12.429, 3.88, 21.244], [-15.025, 4.959, 21.244], [-17.621, 6.038, 21.244], [-0.224, 0.283, 23.294], [-2.82, 1.362, 23.294], [-5.416, 2.441, 23.294], [-8.012, 3.52, 23.294], [-10.608, 4.599, 23.294], [-13.204, 5.678, 23.294], [-15.8, 6.757, 23.294], [0.823, 2.801, 23.294], [-1.773, 3.88, 23.294], [-4.369, 4.959, 23.294], [-6.965, 6.038, 23.294], [-9.561, 7.116, 23.294], [-12.157, 8.195, 23.294], [-14.753, 9.274, 23.294]]}, "structure_relaxed_by_DFT": {"cell_angstrom": [[2.092, 5.035, 0.0], [-19.218, 5.035, 0.0], [0.0, 0.0, 28.794]], "elements": ["Pb", "Pb", "Pb", "O", "O", "O", "O", "O", "O", "O", "O", "O", "W", "W", "W", "O", "O", "O", "O", "O", "O", "W", "W", "W", "O", "O", "O", "O", "O", "O", "O", "O", "O", "Pb", "Pb", "Pb", "Pb", "Pb", "Pb", "O", "O", "O", "O", "O", "O", "O", "O", "O", "W", "W", "W", "O", "O", "O", "O", "O", "O", "W", "W", "W", "O", "O", "O", "O", "O", "O", "O", "O", "O", "Pb", "Pb", "Pb", "Au", "Au", "Au", "Au", "Au", "Au", "Au", "Au", "Au", "Au", "Au", "Au", "Au", "Au", "Au", "Au", "Au", "Au", "Au", "Au", "Au", "Au", "Au", "Au", "Au", "Au", "Au", "Au", "Au", "Au", "Au", "Au", "Au", "Au", "Au", "Au", "Au", "Au", "Au", "Au", "Au", "Au", "Au", "Au", "Au", "Au", "Au", "Au", "Au", "Au", "Au", "Au", "Au", "Au", "Au", "Au"], "positions_angstrom": [[-4.394, 4.64, 5.634], [-11.497, 4.64, 5.634], [-16.508, 9.675, 5.634], [0.214, 3.898, 5.5], [-6.89, 3.898, 5.5], [-13.993, 3.898, 5.5], [-2.516, 3.131, 6.036], [-9.619, 3.131, 6.036], [-14.631, 8.166, 6.036], [-2.346, 5.927, 6.412], [-9.449, 5.927, 6.412], [-16.553, 5.927, 6.412], [-0.858, 3.158, 6.676], [-7.962, 3.158, 6.676], [-12.973, 8.193, 6.676], [-0.282, 1.444, 6.914], [-5.293, 6.478, 6.914], [-12.396, 6.478, 6.914], [-4.953, 3.486, 7.589], [-12.057, 3.486, 7.589], [-17.068, 8.52, 7.589], [-4.372, 1.792, 7.921], [-9.384, 6.827, 7.921], [-16.487, 6.827, 7.921], [-0.746, 4.036, 8.24], [-7.85, 4.036, 8.24], [-14.953, 4.036, 8.24], [-2.745, 1.899, 8.644], [-7.756, 6.934, 8.644], [-14.86, 6.934, 8.644], [-3.301, 5.908, 9.067], [-10.404, 5.908, 9.067], [-17.508, 5.908, 9.067], [-0.826, 0.343, 9.182], [-5.837, 5.378, 9.182], [-12.941, 5.378, 9.182], [-2.199, 3.903, 10.416], [-9.307, 3.904, 10.435], [-14.319, 8.937, 10.415], [-4.781, 3.286, 10.518], [-11.87, 3.278, 10.516], [-16.892, 8.314, 10.513], [-0.338, 2.278, 10.955], [-7.444, 2.272, 10.988], [-12.453, 7.322, 10.937], [-0.199, 5.154, 11.38], [-7.306, 5.148, 11.442], [-14.427, 5.157, 11.402], [-5.799, 2.401, 11.682], [-10.819, 7.434, 11.663], [-17.92, 7.44, 11.674], [-3.101, 5.759, 12.006], [-10.216, 5.76, 11.999], [-17.295, 5.772, 12.013], [-2.797, 2.69, 12.686], [-9.884, 2.709, 12.7], [-14.917, 7.73, 12.701], [-2.187, 1.007, 12.94], [-7.225, 6.054, 12.989], [-14.331, 6.042, 12.961], [1.362, 3.342, 13.174], [-5.731, 3.306, 13.2], [-10.76, 8.355, 13.173], [-0.526, 1.106, 13.583], [-5.58, 6.114, 13.669], [-12.668, 6.134, 13.577], [-1.123, 5.256, 14.136], [-8.312, 5.318, 14.179], [-15.363, 5.266, 14.18], [-3.745, 4.533, 13.983], [-10.884, 4.55, 13.995], [-15.88, 9.596, 13.984], [-1.012, 2.042, 16.713], [-3.58, 3.138, 16.748], [-6.176, 4.198, 16.754], [-8.738, 5.376, 16.724], [-11.382, 6.416, 16.734], [-13.967, 7.492, 16.746], [-16.588, 8.536, 16.761], [0.026, 4.558, 16.715], [-2.571, 5.685, 16.776], [-5.173, 6.742, 16.704], [-9.809, 2.86, 16.749], [-12.423, 3.885, 16.748], [-15.008, 4.974, 16.687], [-17.641, 6.037, 16.771], [-0.237, 0.264, 18.946], [-2.819, 1.34, 18.941], [-5.426, 2.426, 18.953], [-8.011, 3.531, 18.934], [-10.595, 4.623, 18.945], [-13.202, 5.68, 18.931], [-15.796, 6.743, 18.94], [0.807, 2.787, 18.949], [-1.78, 3.862, 18.938], [-4.38, 4.946, 18.954], [-6.957, 6.043, 18.935], [-9.551, 7.133, 18.939], [-12.16, 8.206, 18.937], [-14.75, 9.267, 18.942], [-1.001, 2.074, 21.15], [-3.597, 3.153, 21.15], [-6.193, 4.232, 21.15], [-8.789, 5.31, 21.15], [-11.385, 6.389, 21.15], [-13.981, 7.468, 21.15], [-16.577, 8.547, 21.15], [0.046, 4.591, 21.15], [-2.55, 5.67, 21.15], [-5.147, 6.749, 21.15], [-9.835, 2.793, 21.15], [-12.431, 3.872, 21.15], [-15.027, 4.951, 21.15], [-17.623, 6.03, 21.15], [-0.226, 0.276, 23.2], [-2.822, 1.354, 23.2], [-5.418, 2.433, 23.2], [-8.014, 3.512, 23.2], [-10.61, 4.591, 23.2], [-13.206, 5.67, 23.2], [-15.802, 6.749, 23.2], [0.82, 2.793, 23.2], [-1.776, 3.872, 23.2], [-4.372, 4.951, 23.2], [-6.968, 6.03, 23.2], [-9.564, 7.108, 23.2], [-12.16, 8.187, 23.2], [-14.756, 9.266, 23.2]]}, "run_times": ["search of a film's placings with PET-MAD (128 atoms): 173 s on 16 vCPUs (AMD EPYC).", "r²SCAN+rVV10 relaxation of a slab, 5 runs (56 to 128 atoms): 123 to 497 s each on 16 vCPUs (Intel Xeon).", "r²SCAN+rVV10 levels of a slab (128 atoms): 348 s on 16 vCPUs (Intel Xeon)."]}